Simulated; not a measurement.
{"conductor": "NbAs (TaAs type)", "space_group": "I4_1md (109)", "shape": "a free-standing (001) film whose faces are the two unlike sides of one cut, with the upper ending in Nb", "atoms_in_the_bare_cut's_repeat": "Nb6As6", "cover_on_the_upper_face": "H", "nominal_thickness_nm_at_r²SCAN's_lattice": 1.77, "series": ["The (001) films of NbAs (TaAs type) whose faces are the two unlike sides of one cut, with the upper ending in Nb, with H on the upper face", "Covers on the 1.77 nm (001) film of NbAs (TaAs type) whose faces are the two unlike sides of one cut, with the upper ending in Nb"], "about": "The ballistic conductance counts the channels that are open along the current, with the atoms at rest. It's the most that this perfect periodic structure could pass, with ideal contacts, and isn't a resistivity: a real line conducts far less once it's longer than a mean free path, and roughness can scatter its surface's states most.", "method": "Plane-wave PAW DFT in VASP, in r²SCAN, PBEsol, RPBE and PBEsol+SOC, at 450 eV, with the datasets H, As and Nb_pv, about 13 Å of vacuum and no dipole correction. The structure is r²SCAN's, and in PBEsol and RPBE it's scaled evenly to that method's own bulk volume, without being relaxed again. PBEsol+SOC adds spin–orbit coupling to PBEsol's converged potential, without further self-consistency. The self-consistent run, which gives the work function, has a Gaussian smearing of 0.06 eV, and k-points that span 60 Å or more. In its fixed potential we took the bands and their slopes at 289 k-points in r²SCAN. Our own script then continued each level linearly across its cell of that mesh, found the chemical potential at 300 K, and averaged the number of open channels over the electrons' energies. The bulk's values are calculated likewise, along the same direction, with our tests' finer mesh and shorter step, which may still leave them a few per cent too high. The nominal thickness is that of a layer that holds the conductor's atoms at the bulk's mean volume for an atom. The adsorption energy is over the bare film and half of a molecule of H2, at 0 K and with no zero-point energy, so a negative one binds. 1 fΩ m² is 10⁻¹⁵ Ω m², and one quantum is 77.5 µS.", "structure_found_by": "It's a flat cut through the crystal. It keeps r²SCAN's bulk lattice along its plane, in the shortest repeat. PBEsol relaxed all its atoms, both as cut and from a shaken start with no symmetry. The shaken one ended no lower, to within 5 meV, so r²SCAN then relaxed the other. Longer repeats and other packings weren't searched, so it needn't be the lowest form, and a real film might reconstruct or break up. One H atom in each repeat was then set on the upper face at 6 places in turn, and the whole film was shaken and relaxed in PBEsol. Those ended up to 0.11 eV apart, and r²SCAN relaxed the lowest, in any symmetry that it nearly had and that cost it no energy. It did the same for the next that was over 0.02 eV higher, and this is the lower of the two. Other coverages, other orders and starts beneath the face weren't tried. The cover has one atom in each repeat of the bare film, or 8.3 per nm². It's perfectly ordered, so it changes the bands but scatters nothing. Its atoms lie 3.5 Å apart, in rows that are 3.5 Å apart and run at 0° to [010] and 90° to [100]. r²SCAN's relaxation has 0.1 eV of smearing, and k-points that span 40 Å or more. With those it also tried a start with parallel moments and one with mixed signs. The cell is 0.009 eV lower with moments, so it was relaxed again with them, and the other methods start from those. Each method's final run also started from larger moments, whose state is taken, with no further relaxation, if it's over 3 meV lower. Another magnetic order may be lower still. The bare film, with which it's compared, is magnetic.", "tests": "Our sums gave free electrons' exact conductance within 1% in one, two and three dimensions, but they can miscount at a node or a small gap, usually upwards, unless the mesh there is very fine. Several metals' bulk conductances are within about 1% of those that a second code, our DFT code, gave by another method, and CoSi's and CuAl2's within 3%. A finer mesh moved most tested bulks' by at most about 1%. In seven films, of Cu, Ru, Mo, NiAl, MoP, CoSi and NbAs, a cutoff of 600 eV, 5 Å more vacuum, denser k-points or a finer mesh for the bands moved r²SCAN's conductance by at most 1.1%, its excess energy by 0.4% and its work function by 0.03 eV (0.7%). ", "lab_check": "The conductance hasn't been checked against measurements. The work functions missed our check, on 24 clean faces of ten elements, in films of 1.5 nm or more, against Derry, Kern and Worth's recommended values (as arXiv:1902.07811 quotes them). On average r²SCAN's were 0.28 eV (5.9%) off, PBEsol's 0.20 eV (4.2%) and RPBE's 0.41 eV (8.7%), mostly too low, where our mark was 5%. Their changes between faces were 38 to 43% off, against a mark of 35%, though about 89% had the right sign.", "doubts": ["Some of these results are doubtful; see the notes after them."], "results": {"r²SCAN": {"ballistic_conductance_along": {"[010]": {"in_quanta_of_2e2_over_h_per_nm_of_width": 4.69, "per_area_of_the_cross_section_per_fOhm_m2": 0.205, "the_bulk's_per_fOhm_m2": 0.0468, "over_the_bulk's": 4.39, "over_the_bare_film's": 0.895, "quanta_with_the_chemical_potential_shifted_by_eV": {"-0.2": 7.1, "-0.1": 6.22, "+0.1": 3.71, "+0.2": 3.46}, "percent_in_the_up_spin": 43, "conductivity_over_the_bulk's_if_all_states_had_one_lifetime": 3.13}, "[100]": {"in_quanta_of_2e2_over_h_per_nm_of_width": 5.82, "per_area_of_the_cross_section_per_fOhm_m2": 0.255, "the_bulk's_per_fOhm_m2": 0.0468, "over_the_bulk's": 5.45, "over_the_bare_film's": 1.14, "quanta_with_the_chemical_potential_shifted_by_eV": {"-0.2": 8.83, "-0.1": 7.68, "+0.1": 4.97, "+0.2": 4.87}, "percent_in_the_up_spin": 45, "conductivity_over_the_bulk's_if_all_states_had_one_lifetime": 4.53}}, "density_of_states_at_the_chemical_potential_per_eV_and_atom_of_the_conductor": 0.266, "the_bulk's_density_of_states": 0.0445, "mean_of_the_two_faces'_work_functions_eV": 5.21, "adsorption_energy_eV_per_atom": -0.7, "moments_in_the_atoms'_spheres_muB": {"least": -0.03, "most": 0.43, "sum": 0.49}}, "PBEsol": {"lengths_scaled_by": 0.9915, "ballistic_conductance_along": {"[010]": {"in_quanta_of_2e2_over_h_per_nm_of_width": 6.69, "per_area_of_the_cross_section_per_fOhm_m2": 0.296, "the_bulk's_per_fOhm_m2": 0.0501, "over_the_bulk's": 5.91, "over_the_bare_film's": 0.9, "quanta_with_the_chemical_potential_shifted_by_eV": {"-0.2": 7.85, "-0.1": 7.77, "+0.1": 4.6, "+0.2": 3.28}, "conductivity_over_the_bulk's_if_all_states_had_one_lifetime": 4.0}, "[100]": {"in_quanta_of_2e2_over_h_per_nm_of_width": 8.19, "per_area_of_the_cross_section_per_fOhm_m2": 0.362, "the_bulk's_per_fOhm_m2": 0.0501, "over_the_bulk's": 7.22, "over_the_bare_film's": 1.07, "quanta_with_the_chemical_potential_shifted_by_eV": {"-0.2": 10.0, "-0.1": 10.3, "+0.1": 5.55, "+0.2": 3.7}, "conductivity_over_the_bulk's_if_all_states_had_one_lifetime": 5.5}}, "density_of_states_at_the_chemical_potential_per_eV_and_atom_of_the_conductor": 0.417, "the_bulk's_density_of_states": 0.0483, "mean_of_the_two_faces'_work_functions_eV": 5.16, "adsorption_energy_eV_per_atom": -0.91, "moments_in_the_atoms'_spheres_muB": "none"}, "RPBE": {"lengths_scaled_by": 1.0074, "ballistic_conductance_along": {"[010]": {"in_quanta_of_2e2_over_h_per_nm_of_width": 6.28, "per_area_of_the_cross_section_per_fOhm_m2": 0.273, "the_bulk's_per_fOhm_m2": 0.0495, "over_the_bulk's": 5.53, "over_the_bare_film's": 1.01, "quanta_with_the_chemical_potential_shifted_by_eV": {"-0.2": 7.57, "-0.1": 6.91, "+0.1": 4.13, "+0.2": 2.94}, "conductivity_over_the_bulk's_if_all_states_had_one_lifetime": 3.68}, "[100]": {"in_quanta_of_2e2_over_h_per_nm_of_width": 7.78, "per_area_of_the_cross_section_per_fOhm_m2": 0.339, "the_bulk's_per_fOhm_m2": 0.0495, "over_the_bulk's": 6.84, "over_the_bare_film's": 1.31, "quanta_with_the_chemical_potential_shifted_by_eV": {"-0.2": 9.87, "-0.1": 10.3, "+0.1": 5.36, "+0.2": 3.46}, "conductivity_over_the_bulk's_if_all_states_had_one_lifetime": 5.29}}, "density_of_states_at_the_chemical_potential_per_eV_and_atom_of_the_conductor": 0.443, "the_bulk's_density_of_states": 0.0529, "mean_of_the_two_faces'_work_functions_eV": 4.99, "adsorption_energy_eV_per_atom": -0.58, "moments_in_the_atoms'_spheres_muB": "none"}, "PBEsol+SOC": {"lengths_scaled_by": 0.9915, "ballistic_conductance_along": {"[010]": {"in_quanta_of_2e2_over_h_per_nm_of_width": 6.6, "per_area_of_the_cross_section_per_fOhm_m2": 0.292, "the_bulk's_per_fOhm_m2": 0.0419, "over_the_bulk's": 6.96, "quanta_with_the_chemical_potential_shifted_by_eV": {"-0.2": 7.75, "-0.1": 7.64, "+0.1": 4.49, "+0.2": 3.2}, "conductivity_over_the_bulk's_if_all_states_had_one_lifetime": 5.11}, "[100]": {"in_quanta_of_2e2_over_h_per_nm_of_width": 7.96, "per_area_of_the_cross_section_per_fOhm_m2": 0.352, "the_bulk's_per_fOhm_m2": 0.0419, "over_the_bulk's": 8.39, "quanta_with_the_chemical_potential_shifted_by_eV": {"-0.2": 9.97, "-0.1": 10.0, "+0.1": 5.43, "+0.2": 3.61}, "conductivity_over_the_bulk's_if_all_states_had_one_lifetime": 6.95}}, "density_of_states_at_the_chemical_potential_per_eV_and_atom_of_the_conductor": 0.414, "the_bulk's_density_of_states": 0.0473}}, "agreement_on_the_conductance_per_area": {"[010]": {"range_across_methods_as_percent_of_their_mean": 34, "it_is": "above the bulk's in every method"}, "[100]": {"range_across_methods_as_percent_of_their_mean": 33, "it_is": "above the bulk's in every method"}}, "inside_the_film": {"about": "In r²SCAN. The shares of the conductance along [010] weigh each state by its projections on the atoms' spheres, which favour d orbitals.", "layers": 12, "spacings_of_the_top_layers_in_the_bulk_and_here_A": [[0.968, 0.919], [1.978, 1.973], [0.968, 0.982]], "the_cover": {"atoms_per_nm2": 8.3, "height_over_the_conductor's_highest_atom_A": 1.15, "bonds_within_1.25_times_its_shortest_A": {"Nb": [2.08, 2.08]}, "percent_of_the_conductance": 0.1}, "percent_of_the_conductance_by_layer_from_the_top": [["Nb", 22.9], ["As", 1.7], ["Nb", 11.7], ["As", 1.3], ["Nb", 8.6], ["As", 2.0], ["Nb", 12.5], ["As", 1.5], ["Nb", 10.0], ["As", 2.4], ["Nb", 13.2], ["As", 12.2]]}, "structure_in_r²SCAN": {"repeat_A": [[3.4692, 0.0, 0.0], [0.0, 3.4692, 0.0]], "currents'_directions": {"[010]": [1.0, 0.0, 0.0], "[100]": [0.0, -1.0, 0.0]}, "atoms_A": [["As", 1.733, -0.123, 7.4], ["Nb", -0.002, 1.611, 8.399], ["As", 1.733, 1.611, 10.379], ["Nb", -0.002, -0.123, 11.368], ["As", -0.002, 1.611, 13.343], ["Nb", 1.733, -0.123, 14.319], ["As", -0.002, -0.123, 16.296], ["Nb", 1.733, 1.611, 17.269], ["As", 1.733, -0.123, 19.243], ["Nb", -0.002, 1.611, 20.225], ["As", 1.733, 1.611, 22.198], ["Nb", -0.002, -0.123, 23.117], ["H", 1.733, 3.346, 24.264]], "their_moments_muB": [0.0, 0.0, 0.0, 0.0, 0.0, 0.0, 0.0, 0.04, 0.0, 0.05, -0.02, 0.43, 0.0]}, "notes_on_the_results": {"doubts": ["It has moments in r²SCAN, unlike the bulk in these runs. r²SCAN tends to overestimate a metal's moments, so they may be too large or spurious.", "The methods differ by over half on the largest moment, which is part of their spread."]}, "run_times": ["r²SCAN relaxation of a bulk crystal, in VASP, 2 runs (4 atoms): 49 to 277 s each on 16 vCPUs (AMD EPYC).", "r²SCAN bands of a bulk crystal, in VASP (4 atoms): 8,225 s on 32 vCPUs (AMD EPYC).", "PBEsol relaxation of a bulk crystal, in VASP, 2 runs (4 atoms): 22 to 97 s each on 16 vCPUs (AMD EPYC, Intel Xeon).", "PBEsol bands of a bulk crystal, in VASP (4 atoms): 2,937 s on 32 vCPUs (AMD EPYC).", "RPBE relaxation of a bulk crystal, in VASP, 2 runs (4 atoms): 27 to 112 s each on 16 vCPUs (AMD EPYC, Intel Xeon).", "RPBE bands of a bulk crystal, in VASP (4 atoms): 5,113 s on 32 vCPUs (AMD EPYC).", "PBEsol bands with spin–orbit coupling of a bulk crystal, in VASP (4 atoms): 16,429 s on 32 vCPUs (AMD EPYC).", "PBEsol relaxation of a film, in VASP, 10 runs (12 to 13 atoms): 146 to 1,955 s each on 16 vCPUs (AMD EPYC, Intel Xeon).", "r²SCAN relaxation of a film, in VASP, 6 runs (12 to 13 atoms): 1,060 to 2,771 s each on 16 vCPUs (AMD EPYC, Intel Xeon).", "r²SCAN single point of a film, in VASP, 9 runs (12 to 13 atoms): 643 to 3,992 s each on 16 vCPUs (AMD EPYC, Intel Xeon).", "r²SCAN bands of a film, in VASP, 2 runs (12 to 13 atoms): 8,655 to 10,586 s each on 16 vCPUs (AMD EPYC).", "r²SCAN single point of a bulk crystal, in VASP (4 atoms): 92 s on 16 vCPUs (AMD EPYC).", "PBEsol bands of a film, in VASP, 2 runs (12 to 13 atoms): 2,597 to 4,839 s each on 16 vCPUs (AMD EPYC, Intel Xeon).", "PBEsol single point of a film, in VASP, 3 runs (12 to 13 atoms): 513 to 754 s each on 16 vCPUs (Intel Xeon).", "PBEsol single point of a bulk crystal, in VASP (4 atoms): 50 s on 16 vCPUs (AMD EPYC).", "RPBE bands of a film, in VASP, 2 runs (12 to 13 atoms): 3,848 to 6,223 s each on 16 vCPUs (AMD EPYC, Intel Xeon).", "RPBE single point of a film, in VASP, 3 runs (12 to 13 atoms): 423 to 651 s each on 16 vCPUs (AMD EPYC, Intel Xeon).", "RPBE single point of a bulk crystal, in VASP (4 atoms): 41 s on 16 vCPUs (AMD EPYC).", "PBEsol relaxation of a film, in VASP, which ended unfinished (13 atoms): 3,223 s on 16 vCPUs (AMD EPYC).", "r²SCAN relaxation of a molecule, in VASP, 2 runs (2 atoms): 26 to 31 s each on 16 vCPUs (AMD EPYC).", "r²SCAN single point of a molecule, in VASP (2 atoms): 12 s on 16 vCPUs (AMD EPYC).", "PBEsol relaxation of a molecule, in VASP, 2 runs (2 atoms): 6 to 11 s each on 16 vCPUs (AMD EPYC, Intel Xeon).", "PBEsol single point of a molecule, in VASP (2 atoms): 7 s on 16 vCPUs (AMD EPYC).", "RPBE relaxation of a molecule, in VASP, 2 runs (2 atoms): 6 to 25 s each on 16 vCPUs (AMD EPYC).", "RPBE single point of a molecule, in VASP (2 atoms): 8 s on 16 vCPUs (AMD EPYC).", "PBEsol bands with spin–orbit coupling of a film, in VASP (13 atoms): 16,268 s on 16 vCPUs (AMD EPYC)."]}